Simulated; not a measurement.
{"formula": "NiPd(BO3)2", "space_group": "R-3", "property": "band gap and magnetic moments under pressure", "method": {"name": "r²SCAN+U (U = 2.4 eV on Ni), from cells of slightly less and more volume with the shape and atoms relaxed, at 0 K", "program": "dft", "known_error": "In our tests of r²SCAN on nine mostly stiff crystals without moments, the gap's dE/d ln V was on average 1.0 eV from the measured one and its dE/dP 7 meV per GPa, though a soft crystal's error per GPa can be many times that, and those tests say nothing of a magnet's slopes."}, "notes": ["The remaining notes are on the crystal's structure and ground state.", "In our tests on oxides of divalent Mn or Ni, the gap in r²SCAN with a U was mostly too narrow, by up to 1.8 eV.", "r²SCAN+U can choose the wrong magnetic order, or give one to a crystal that really has none."], "structure": {"cell": {"a": 4.63, "c": 14.526}, "sites": [["Ni", "3a", 0, 0, 0], ["Pd", "3b", 0, 0, 0.5], ["B", "6c", 0, 0, 0.2454], ["O", "18f", 0.003, 0.298, 0.2477]], "relaxed_in": "r²SCAN+U (U = 2.4 eV on Ni)", "starting_structure": "a guess, made by putting other elements into another crystal's structure, and relaxing or resizing it with learned potentials"}, "values": {"gap_slope_with_pressure_meV_per_GPa": 10.4, "gap_slope_with_log_volume_eV": -1.82, "least_direct_gap_slope_with_log_volume_eV": -1.79, "log_moment_slope_with_log_volume": 0.03, "hydrostatic_bulk_modulus_GPa": 174}, "ground_state": {"method": "r²SCAN+U", "program": "dft", "energy_above_hull_meV_per_atom": 0, "band_gap_eV": 1.93, "magnetic_order": "antiferromagnetic"}, "notes_on_the_results": {"notes": ["With 2% less and more volume (steps of 0.02 in ln V), and the shape and atoms relaxed, in the same magnetic order, the pressure changes by +3.65 and −3.31 GPa, which is a bulk modulus of 174 GPa. Each 1% of volume changes a by 0.21% and c by 0.58%.", "The r²SCAN+U gap changes by +36 meV when squeezed and by −37 meV when stretched, so dE/d ln V is −1.82 eV and dE/dP is 10.4 meV per GPa.", "The least direct gap changes by +35 meV when squeezed and by −36 meV when stretched, so its dE/d ln V is −1.79 eV and its dE/dP is 10.3 meV per GPa.", "The integral of the spin density's size, which is 0.20 μB per atom, changes by −0.07% when squeezed and by +0.06% when stretched, so d ln m/d ln V is 0.03."]}, "run_times": {"this_property": ["r²SCAN+U relaxation in a fixed cell, 9 runs (20 atoms, 224 k-points, spin-polarised): from 24 s (2 steps) to 73 s (4 steps) on 16 vCPUs (AMD EPYC), summing to 7.9 min.", "r²SCAN+U single point with band energies, 3 runs (20 atoms, 224 k-points, bands at 91 k-points, spin-polarised): 28 to 36 s each on 16 vCPUs (AMD EPYC), summing to 94 s.", "Together these used 2.5 vCPU-hours."]}}